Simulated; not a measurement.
{"title": "A matched pair for the selective deposition of Mo: MoO₂Cl₂, with nPrCOOH as the inhibitor, on TiN(100) and on Al₂O₃", "precursor": "MoO₂Cl₂ [dichlorodioxomolybdenum]", "inhibitor": "nPrCOOH [butanoic acid]", "co-reactant": "H₂ [hydrogen]", "series": ["Selective deposition: MoO₂Cl₂ [dichlorodioxomolybdenum], after each inhibitor, on two surfaces. The first is bare TiN(100), and the second is amorphous Al₂O₃ with 7.2 OH per nm²"], "method": "Plane-wave PAW DFT, on periodic slabs. Learned potentials quenched any glass and proposed the poses and paths, and r²SCAN+rVV10 refined the lowest, so it gives the structures, bond lengths and charges. The other functionals' energies are single points on those structures, with hybrids only where the slab has a gap. A lower pose or path may exist, and only a few sorts of first reaction were searched. On a layer those were up to three sorts at what is left of the surface, and one attack on the inhibitor.", "known_errors": "Such calculations failed our test of whether they predict a measured selectivity. A kinetic rule, which we fixed beforehand, turned their energies into a call of growth on one surface, on the other, or with no selectivity. It was right for 22 of 50 published cases (44%), where always saying “no selectivity” is right for 25. Of the 25 selective cases it got 6 and had 3 backwards, and it called 9 of the other 25 selective. Where all the functionals agreed it was right for 19 of 38. On 24 further cases it got 11, as does that same guess. This tests the slabs, the energies and that rule together, and says nothing of any one energy's accuracy. The simpler comparisons of rates that are given here weren't tested themselves, and neither they nor the methods' agreement should be read as a forecast of whether or where a film grows. Each surface is one small, ideal patch, which is taken to stay as it is. A rate is that of the most reactive site that was found, however scarce, so a face with few such sites can seem as reactive as one with many. Steps, grain boundaries, dirt, later reactions, the precursor's decomposition in the gas and the growth of nuclei are left out, so a ratio of first steps' rates isn't a film's selectivity. This method's transition states missed our check against measurements: r²SCAN+rVV10 put 18 of 19, mostly of small molecules on silicon and metals, lower against the gas than experiments do, and was off by 0.38 eV on average (76% of their mean size, or 3.7 decades in a rate at 250 °C), and rev-vdW-DF2 by 0.30 eV (59%). A second check judged r²SCAN+rVV10's mean errors by pass marks that we fixed beforehand. Its measurements are mostly of small molecules, and its desorptions mostly of weakly bound ones, near 200 K. The 55 free-energy barriers to desorption from metals were 22% off, mostly too high, which passes, but is no better than guessing one value for all (rev-vdW-DF2 was 30% off, mostly too low, and misses). Without Au and Ag r²SCAN+rVV10's error is 32%, which would miss. The 31 on bare oxides and graphite were 18% off, which passes (rev-vdW-DF2 was 29% off, and misses). The 20 prefactors of desorption were 1.5 decades off, mostly too high, which only just passes, but is no better than guessing one value for all. The 16 free-energy barriers to a first reaction on metals were 26% off, mostly too low, which misses (rev-vdW-DF2 was 26% off, mostly too low, and misses). The 14 free-energy barriers to a layer's decomposition on metals were 51% off, mostly too high, which misses, and is no better than guessing one value for all (rev-vdW-DF2 was 50% off, and misses). The worst was four times too high, in a perfect layer that left its fragments no free site, and 3 more layers gave no value. The 10 chances that a precursor reacts at a collision were 4.2 decades off, too high in 8, which misses, and is no better than guessing one value for all (rev-vdW-DF2 was 4.0 decades off, too high in 8, and misses). About half of those references are our estimates from the dose that saturates a face, whereas the calculation is for its best site. The 12 chances that H₂ or CH₄ reacts at a collision with a metal were 1.6 decades off, too high in 12, which passes (rev-vdW-DF2 was 1.0 decades off, too high in 10, and passes). The 43 full layers' densities were 27% off, which misses. On metals the outcome was right for 42 of 43 molecules that react on heating, and 18 of 27 that leave whole, which misses. Another 5 of its slowest cases hadn't ended. No rate was checked for a precursor of Mo, Ru or Hf, on a native oxide, or for any precursor on a layer. The Al₂O₃ slab isn't in its lowest form. The values here count from the slab as it was prepared, unless they say otherwise.", "definitions": "Energies are electronic ones, in eV, with no zero-point term. A binding energy, a top and a reaction energy count from the surface and the molecule apart, and are negative where they lie lower. A reaction's top is its highest saddle, or what stands in for one, and its products may lie higher still. Its barrier is that top above the whole molecule's bound state, as it's given. No barrier was searched between that state and the gas or a path's start, so the desorption barrier is taken as the binding's size. A reaction's values are those of the site where its path was followed, and its product may lie lower at another. A table of the fastest reaction's rates takes each method's own fastest at each temperature. But on a layer each reaction's way in from the gas was followed too, and gives the top where it's the harder step. A layer's loss counts from the intact layer, with any co-reactant apart. It's that of one of the better-held molecules, so a weaker one may go sooner, and the last ones later. A method that has no value for it is given r²SCAN+rVV10's in the fates. Those and the uptakes are a freshly dosed layer's, before any co-reactant. A star marks what is bound to the surface, and ·H a molecule or ligand that has taken up a hydrogen.", "rates": {"about": "Rates are by transition-state theory, from each named method's energies on r²SCAN+rVV10's structures, with a value for each temperature. The spread is the range of the methods' logarithms. rev-vdW-DF2 and optB88-vdW are close kin, so their agreement shows little. Gases are ideal, with their translation, rigid rotation, symmetry number and spin. Calculated vibrations are r²SCAN+rVV10's harmonic ones, of the whole molecule and of the surface's light atoms that it engages. A small imaginary one counts as real, and any under 50 cm⁻¹ is raised to that. Vibrations from the clean face are r²SCAN+rVV10's harmonic ones for the same sort of state without the inhibitor, so they leave out any entropy that crowding takes. Estimated vibrations come from a rule of ours, which turns a gas's rigid motions into soft vibrations and is fitted to calculated ones, so their prefactors are only typical ones. On 919 calculated states, most of them outside that fit, it misses the free energy's thermal part by 12% on average (about 13-fold in a rate at 280 °C), and by far more with bulky ligands, so it's shifted to match a like calculated state where there is one. Every site is taken to cover 0.2 nm², to match the calculated one, to ignore its neighbours and to trap each molecule that strikes it while it's empty. Desorption follows from that by detailed balance. “At once” marks a constant over kT/h, about 10¹³ s⁻¹, where this theory fails and no spread is given. A reaction's rate is how fast an unreacted site is converted for good, if that were its only reaction. A product can fall back until its by-product leaves, or until a further step uses it up, which is assumed to take a second. Only the time that a site spends unreacted is counted, so a rate can exceed that step's. A layer's group that leaves as a molecule counts as lost only once it's in the gas. An H atom that splits off an arriving molecule on a metal is assumed not to return. The rate includes the wait for a molecule, so it can't exceed the collisions, and methods that all reach that limit may still differ on the barrier. Tunnelling, other conformers and a weakly bound molecule's free gliding are left out, so the spread isn't the whole error. These are single steps on an ideal face, and not rates of growth.", "celsius": [250, 400, 550], "pressures_Pa": {"precursor": 10, "inhibitor": 100, "co-reactant": 100}}, "surfaces": {"TiN(100)": {"is": "bare TiN(100)", "work_function_eV": {"r²SCAN+rVV10": 2.79}}, "Al₂O₃": {"is": "amorphous Al₂O₃ with 7.2 OH per nm²", "note": "This is one patch of 1.1 nm² of one glass, whose sites differ from each other and from other patches'.", "slab's_band_edges_from_the_vacuum_eV": {"r²SCAN+rVV10": {"highest_filled": -6.72, "lowest_empty": -2.14}, "HSE06-D3(BJ)": {"highest_filled": -7.6, "lowest_empty": -1.92}}}}, "precursor_on_the_clean_surfaces": {"TiN(100)": {"cell": "1.16 nm², 104 atoms before the gas, 3×3 k-points and 540 eV", "whole_molecule": {"held_by": "2 bonds between its O and the face's Ti, 1 bond between its Mo and the face's N and 2 bonds between its Cl and the face's Ti", "shortest_distances_Å": {"its O to the face's Ti": 1.91, "its Mo to the face's N": 2.03, "its Cl to the face's Ti": 2.45}, "its_most_stretched_bond": "Mo–Cl, by 13%", "bader_charge_of_the_bound_molecule_e": -1.6, "binding_energy_eV": {"r²SCAN+rVV10": -4.87, "rev-vdW-DF2": -4.16, "optB88-vdW": -4.36, "spread": "0.71 eV (15%)"}, "vibrations": "calculated", "desorption": {"log10_prefactor_per_second_at_400_C": 18.5, "log10_rate_constant_per_second": {"r²SCAN+rVV10": [-27.1, -16.9, -10.5], "rev-vdW-DF2": [-20.3, -11.6, -6.1], "optB88-vdW": [-22.2, -13.1, -7.4], "spread": [6.8, 4.4]}}}, "fastest_reaction_by_r²SCAN+rVV10_at_400_C": {"equation": "MoO₂Cl₂ → MoO₂Cl* + Cl*", "doubts": ["Some of these results are doubtful; see the notes after them."], "sort": "scission of its Mo–Cl bond", "lengths_at_its_top_Å": {"Mo–Cl, parting": 4.0}, "bader_charge_of_the_gas's_atoms_at_its_end_e": -1.69, "reaction_energy_eV": {"r²SCAN+rVV10": -4.26, "rev-vdW-DF2": -3.53, "optB88-vdW": -3.77, "spread": "0.73 eV (17%)"}, "vibrations": "calculated", "log10_prefactor_per_second_at_400_C": 12.6, "notes_on_the_results": {"doubts": ["By r²SCAN+rVV10 at 400 °C its product mostly falls back, so its rate rests on the assumed further step, and would be higher if that is quicker."]}}}, "Al₂O₃": "It isn't given here."}, "inhibitor_on_the_clean_surfaces": {"TiN(100)": {"cell": "1.16 nm², 104 atoms before the gas, 3×3 k-points and 540 eV", "whole_molecule": {"held_by": "1 bond between its O and the face's Ti and 1 hydrogen bond between its H and the face's N", "shortest_distances_Å": {"its O to the face's Ti": 2.18, "its H to the face's N": 1.58}, "its_most_stretched_bond": "O–H, by 9%", "bader_charge_of_the_bound_molecule_e": -0.14, "binding_energy_eV": {"r²SCAN+rVV10": -1.34, "rev-vdW-DF2": -1.14, "optB88-vdW": -1.27, "spread": "0.20 eV (15%)"}, "vibrations": "calculated", "desorption": {"log10_prefactor_per_second_at_400_C": 17.8, "log10_rate_constant_per_second": {"r²SCAN+rVV10": [8.2, 9.9], "rev-vdW-DF2": [7.4, 9.8, 11.2], "optB88-vdW": [6.2, 8.8, 10.4]}}}, "fastest_reaction_by_r²SCAN+rVV10_at_400_C": {"equation": "nPrCOOH → C₄H₇O₂* + H*, by O–H scission, with the H going to the face's N", "doubts": ["Some of these results are doubtful; see the notes after them."], "sort": "scission of its O–H bond at the face's N", "lengths_at_its_top_Å": {"O–H, parting": 1.13, "H–N, forming": 1.41}, "bader_charge_of_the_gas's_atoms_at_its_end_e": -0.41, "reaction_energy_eV": {"r²SCAN+rVV10": -1.93, "rev-vdW-DF2": -1.62, "optB88-vdW": -1.78, "spread": "0.31 eV (16%)"}, "vibrations": "calculated", "notes_on_the_results": {"doubts": ["By r²SCAN+rVV10 at 400 °C its H could return within a second, so its rate holds only if that H is carried off."]}}}, "Al₂O₃": {"whole_molecule": {"held_by": "1 bond between its O and the face's Al and 1 hydrogen bond between its H and the face's O", "shortest_distances_Å": {"its O to the face's Al": 1.89, "its H to the face's O": 1.48}, "its_most_stretched_bond": "O–H, by 9%", "bader_charge_of_the_bound_molecule_e": -0.08, "binding_energy_eV": {"r²SCAN+rVV10": -1.56, "rev-vdW-DF2": -1.4, "optB88-vdW": -1.56, "HSE06-D3(BJ)": -1.5, "ωB97M-V": -1.49, "spread": "0.16 eV (10%)"}, "vibrations": "calculated", "desorption": {"log10_prefactor_per_second_at_400_C": 18.6, "log10_rate_constant_per_second": {"r²SCAN+rVV10": [4.4, 7.6, 9.6], "rev-vdW-DF2": [5.9, 8.7, 10.5], "optB88-vdW": [4.3, 7.5, 9.5], "HSE06-D3(BJ)": [8.0, 9.9], "ωB97M-V": [5.1, 8.1, 10.0]}}}, "fastest_reaction_by_r²SCAN+rVV10_at_400_C": {"equation": "OH* + nPrCOOH → C₄H₇O₂* + H₂O", "sort": "condensation of its O–H with the face's O–H group", "lengths_at_its_top_Å": {"O–H, parting": 1.03, "H–O, forming": 1.52, "Al–O, forming": 2.65}, "reaction_energy_with_the_by_product_in_the_gas_eV": {"r²SCAN+rVV10": -0.76, "rev-vdW-DF2": -0.66, "optB88-vdW": -0.8, "HSE06-D3(BJ)": -0.86, "ωB97M-V": -0.82, "spread": "0.20 eV (26%)"}, "the_same_with_the_product_settled_to_a_lower_form_which_the_rates_do_not_use_eV": {"r²SCAN+rVV10": -0.92, "rev-vdW-DF2": -0.77, "optB88-vdW": -0.93, "HSE06-D3(BJ)": -0.92, "ωB97M-V": -1.03, "spread": "0.26 eV (28%)"}, "desorption_barrier_of_the_by_product_eV": {"r²SCAN+rVV10": 0.38, "rev-vdW-DF2": 0.33, "optB88-vdW": 0.34, "HSE06-D3(BJ)": 0.21, "ωB97M-V": 0.25, "spread": "0.17 eV (45%)"}, "vibrations": "calculated and estimated", "log10_prefactor_per_second_at_400_C": 12.8}, "other_reactions": [{"equation": "nPrCOOH → C₄H₇O₂* + H*", "r²SCAN+rVV10": {"reaction_energy_eV": -1.7}, "notes_on_the_results": {"doubts": ["At 400 °C its product mostly falls back."]}}, {"equation": "nPrCOOH → C₄H₇O₂* + H*, by O–H scission", "doubts": ["Some of these results are doubtful; see the notes after them."], "r²SCAN+rVV10": {"reaction_energy_eV": -1.51}, "notes_on_the_results": {"doubts": ["At 400 °C its product mostly falls back.", "Its reaction energy is that of a lower form of the product, to which no way was calculated."]}}]}}, "inhibitor_layers": {"TiN(100)": {"form": "a layer of C₄H₇O₂ from nPrCOOH, held by O–Ti bonds (nPrCOOH → C₄H₇O₂* + ½ H₂)", "doubts": ["Some of these results are doubtful; see the notes after them."], "molecules_in_the_cell": 10, "molecules_per_nm2": 5.6, "height_Å": 6.8, "bonds_to_the_face": {"O–Ti": {"for_each_molecule": 2.0, "mean_Å": 2.05}}, "share_of_the_face_hidden_from_above": 0.98, "widest_opening_from_above_Å": 0.8, "widest_opening_with_one_missing_Å": 0.8, "energy_of_adding_the_first_eV": {"r²SCAN+rVV10": -2.63, "rev-vdW-DF2": -2.3, "optB88-vdW": -2.51, "spread": "0.33 eV (13%)"}, "loss_by_heat": {"equation": "C₄H₇O₂* → C₄H₇O* + O*", "doubts": ["An acid's layer on a metal may also decompose by C–H scission, which wasn't searched, and so may go far sooner than this.", "Some of these results are doubtful; see the notes after them."], "reaction_energy_eV": {"r²SCAN+rVV10": 2.12, "rev-vdW-DF2": 2.2, "optB88-vdW": 2.06, "spread": "0.14 eV (7%)"}, "vibrations": "calculated and estimated", "log10_rate_of_crossing_its_top_per_molecule_per_second": {"r²SCAN+rVV10": [-8.8, -3.9, -0.7], "rev-vdW-DF2": [-9.3, -4.2, -1.0], "optB88-vdW": [-8.2, -3.4, -0.3], "spread": [1.1, 0.8, 0.7]}, "notes_on_the_results": {"doubts": ["By r²SCAN+rVV10 at 400 °C its product mostly falls back, so its rate of crossing is an upper limit on its decomposing by this path.", "In C₄H₇O₂* → C₄H₇O* + O* nothing was followed to the gas. Its products lie where the path ended, which may be far above their lowest places. So the molecule may decompose nearly as fast as it crosses that top.", "The layer is crowded, in that its weakest molecule gains 0.4 eV less than a lone one in r²SCAN+rVV10. Any one molecule's loss can relieve that, so a fast loss may only thin the layer."]}}, "notes_on_the_results": {"doubts": ["The program warned of the cell with 1 molecule (density in vacuum).", "The program warned of the cell with 2 molecules (density in vacuum).", "The program warned of the cell with 3 molecules (density in vacuum).", "The program warned of the cell with 4 molecules (density in vacuum).", "The program warned of the cell with 6 molecules (density in vacuum).", "The program warned of the cell with 7 molecules (density in vacuum).", "The program warned of the cell with 8 molecules (density in vacuum).", "The program warned of the cell with 9 molecules (density in vacuum).", "The program warned of the cell with 10 molecules (density in vacuum).", "The program warned of the cell with 11 molecules (density in vacuum)."]}}, "Al₂O₃": {"form": "a layer of C₄H₇O₂ from nPrCOOH, held by O–Al bonds, in place of some of the face's OH (nPrCOOH + OH* → C₄H₇O₂* + H₂O)", "molecules_in_the_cell": 5, "molecules_per_nm2": 4.5, "height_Å": 4.4, "bonds_to_the_face": {"O–Al": {"for_each_molecule": 1.8, "mean_Å": 1.91}, "C–Al": {"for_each_molecule": 0.2, "mean_Å": 2.37}}, "hydrogen_bonds": {"the face's O–H to its O": {"for_each_molecule": 0.4, "mean_Å": 1.85}}, "share_of_the_face_hidden_from_above": 0.96, "widest_opening_from_above_Å": 1.0, "widest_opening_with_one_missing_Å": 3.8, "face's_protons_left_in_the_cell": {"O–H": 3}, "energy_of_adding_the_first_eV": {"r²SCAN+rVV10": -0.92, "rev-vdW-DF2": -0.78, "optB88-vdW": -0.93, "HSE06-D3(BJ)": -0.92, "ωB97M-V": -1.03, "spread": "0.25 eV (27%)"}, "loss_by_heat": {"equation": "C₄H₇O₂* + H* → nPrCOOH", "doubts": ["Some of these results are doubtful; see the notes after them."], "reaction_energy_with_the_by_product_in_the_gas_eV": {"r²SCAN+rVV10": 1.58, "rev-vdW-DF2": 1.39, "optB88-vdW": 1.68, "HSE06-D3(BJ)": 1.56, "ωB97M-V": 1.7, "spread": "0.31 eV (20%)"}, "vibrations": "calculated", "log10_rate_per_molecule_per_second": {"r²SCAN+rVV10": [4.2, 7.3, 8.8], "rev-vdW-DF2": [6.0], "optB88-vdW": [3.2, 6.6, 8.5], "HSE06-D3(BJ)": [4.4, 7.3, 8.6], "ωB97M-V": [3.1, 6.4, 8.1]}, "notes_on_the_results": {"doubts": ["The layer is crowded, in that its weakest molecule gains 0.6 eV less than a lone one in r²SCAN+rVV10. Any one molecule's loss can relieve that, so a fast loss may only thin the layer."]}}, "loss_by_H₂": {"equation": "C₄H₇O₂* + H₂ → nPrCOOH + H*", "doubts": ["Some of these results are doubtful; see the notes after them."], "reaction_energy_with_the_by_product_in_the_gas_eV": {"r²SCAN+rVV10": 2.1, "rev-vdW-DF2": 1.97, "optB88-vdW": 2.32, "HSE06-D3(BJ)": 1.94, "ωB97M-V": 2.19, "spread": "0.38 eV (18%)"}, "vibrations": "calculated", "log10_rate_per_molecule_per_second": {"r²SCAN+rVV10": [-14.3, -10.2, -7.7], "rev-vdW-DF2": [-14.5, -10.4, -7.8], "optB88-vdW": [-15.6, -11.2, -8.5], "HSE06-D3(BJ)": [-13.7, -9.8, -7.3], "ωB97M-V": [-15.8, -11.4, -8.7], "spread": [2.1, 1.6, 1.4]}, "notes_on_the_results": {"doubts": ["A stretch of its way has no located saddle, and a higher one may lie there.", "The layer is crowded, in that its weakest molecule gains 0.6 eV less than a lone one in r²SCAN+rVV10. Any one molecule's loss can relieve that, so a fast loss may only thin the layer."]}}}}, "precursor_on_a_full_layer": {"TiN(100)": {"cell": "1.78 nm², with 290 atoms in the slab and its layer, 2×2 k-points and a cutoff of 540 eV", "doubts": ["Some of these results are doubtful; see the notes after them."], "whole_molecule": {"held_by": "the charge that it has traded with the surface, with no bond or hydrogen bond, going by distances", "shortest_distances_Å": {"its Mo to an inhibitor's H": 3.02}, "height_of_its_Mo_above_the_undisturbed_layer's_highest_heavy_atom_Å": 1.3, "bader_charge_of_the_bound_molecule_e": -0.48, "binding_energy_eV": {"r²SCAN+rVV10": -0.79, "rev-vdW-DF2": -0.6, "optB88-vdW": -0.82, "spread": "0.22 eV (28%)"}, "vibrations": "estimated", "desorption": {"log10_prefactor_per_second_at_400_C": 16.4, "log10_rate_constant_per_second": {"r²SCAN+rVV10": [10.2, 11.6, 12.5], "rev-vdW-DF2": [12.0, 13.0, "at once"], "optB88-vdW": [9.9, 11.4, 12.3], "spread": [2.1, 1.6, null]}}}, "notes_on_the_results": {"doubts": ["The bound precursor is partly or wholly an ion, with no bond to the face or the layer. Such ions repel, so this binding holds only for about one to a cell, and doesn't show that they would fill the sites. No hybrid checked that transfer of charge, which semilocal functionals tend to overstate."]}}, "Al₂O₃": {"note": "These take the layer as given, though r²SCAN+rVV10 doesn't show it to stay at 250 or 400 or 550 °C.", "whole_molecule": {"held_by": "no bond or hydrogen bond, going by distances", "shortest_distances_Å": {"its Mo to an inhibitor's H": 3.24}, "height_of_its_Mo_above_the_undisturbed_layer's_highest_heavy_atom_Å": -0.1, "bader_charge_of_the_bound_molecule_e": -0.01, "binding_energy_eV": {"r²SCAN+rVV10": -0.48, "rev-vdW-DF2": -0.41, "optB88-vdW": -0.6, "HSE06-D3(BJ)": -0.54, "spread": "0.19 eV (40%)"}, "vibrations": "estimated", "desorption": {"log10_rate_constant_per_second": {"r²SCAN+rVV10": ["at once", "at once", "at once"], "rev-vdW-DF2": ["at once", "at once", "at once"], "optB88-vdW": [12.0, 13.0, "at once"], "HSE06-D3(BJ)": [12.6, "at once", "at once"]}}}, "other_reactions": [{"equation": "[C₄H₇O₂]* + MoO₂Cl₂ → Cl* + [C₄H₇O₂]MoO₂Cl*, where the inhibitor's group is in square brackets", "doubts": ["Some of these results are doubtful; see the notes after them."], "notes_on_the_results": {"doubts": ["At 400 °C its product mostly falls back.", "Its saddle wasn't followed down to the reactants and the products.", "Other bonds changed too, or an inhibitor was pushed up, and the energies include that."]}}]}}, "precursor_on_a_layer_with_one_molecule_missing": {"TiN(100)": {"cell": "1.78 nm², with 277 atoms in the slab and its layer, 2×2 k-points and a cutoff of 540 eV", "doubts": ["Some of these results are doubtful; see the notes after them."], "not_searched": ["The products of scission of its Mo–Cl bond didn't keep their bonds as DFT relaxed them."], "whole_molecule": {"held_by": "the charge that it has traded with the surface, with no bond or hydrogen bond, going by distances", "shortest_distances_Å": {"its O to an inhibitor's H": 2.33}, "height_of_its_Mo_above_the_undisturbed_layer's_highest_heavy_atom_Å": 1.6, "bader_charge_of_the_bound_molecule_e": -0.46, "binding_energy_eV": {"r²SCAN+rVV10": -0.79, "rev-vdW-DF2": -0.62, "optB88-vdW": -0.82, "spread": "0.20 eV (25%)"}, "vibrations": "estimated", "desorption": {"log10_prefactor_per_second_at_400_C": 16.4, "log10_rate_constant_per_second": {"r²SCAN+rVV10": [10.2, 11.6, 12.5], "rev-vdW-DF2": [11.8, 12.9, "at once"], "optB88-vdW": [9.9, 11.4, 12.3], "spread": [1.9, 1.5, null]}}}, "other_reactions": [{"equation": "[C₄H₇O₂]* + MoO₂Cl₂ → Cl* + [C₄H₇O₂]MoO₂Cl*, where the inhibitor's group is in square brackets", "doubts": ["Some of these results are doubtful; see the notes after them."], "notes_on_the_results": {"doubts": ["Its top is a constrained structure, and no saddle.", "At 400 °C its product mostly falls back.", "No top was located before its product, and none is given. A constrained structure beyond that product stands in for one in its rates, which would be about the same without it."]}}], "notes_on_the_results": {"doubts": ["The whole precursor binds more strongly once it has entered between the inhibitors, which is listed as a reaction.", "The bound precursor is partly or wholly an ion, with no bond to the face or the layer. Such ions repel, so this binding holds only for about one to a cell, and doesn't show that they would fill the sites. No hybrid checked that transfer of charge, which semilocal functionals tend to overstate."]}}}, "comparison": {"about": "These are calculated steps on ideal slabs, and no forecast of whether or where a film grows, even where the methods agree. A rule that we built on such steps called 22 of 50 published cases of selective deposition rightly (44%), where always saying “no selectivity” gets 25. What follows comes from the same states as the rates above. The precursor's uptake is how often an empty site gains it for at least a second. Where the bound molecule stays that long, every collision is assumed to count, less any that a calculated saddle before that state turns back. Otherwise it's the collisions times the chance of its likeliest reaction that leaves its central atom there. It has a range where a product can fall back or carry that atom off, or where the whole molecule, if it ignored its neighbours, would fill most sites but leaves within a second, as the further step that uses that state up takes a second or no time. Where r²SCAN+rVV10 has a by-product leave within that second, its calculated exit is the further step, and gives no range. By our own criterion the inhibitor stays where a lone molecule takes the layer's form within 100 s at 100 Pa, and then can't return to the gas within a second. A form that loses an H to a metal, or an acidic one to a bare metallic nitride's N or a metal's adsorbed O (whose hop to the metal is assumed), stays instead unless it's over 0.2 eV uphill in free energy, with that H adsorbed or gone as H₂ at 0.1 Pa, and always where we lack the H's energy. The layer is then taken to be complete, unless heat removes one of its molecules, or takes one over the top of a scission on a metal (other than a β hydrogen's), within a second, which may only thin it, and the precursor then has no rate. Nor has it where a form that wouldn't last crosses such a top, or loses one of two fragments other than H, sooner than it returns to the gas. Otherwise, where no form stays the surface is taken to be clean, though a few molecules may still break there, and where only another form does, whose layer wasn't calculated, the precursor has no rate. A layer is full by our own cut-off on what a further molecule gains, and a missing molecule's site is as it was before the inhibitor came. Further bonds, cross-links and reactions of a molecule's leftover ligands are left out, and only a few sorts of loss were searched. A form that has given off a by-product is assumed not to return, though on a hydroxylated oxide it might, by taking a neighbouring OH's proton.", "the_inhibitor's_fate": {"TiN(100)": {"note": "These leave out a possible way of decomposing, which wasn't searched.", "r²SCAN+rVV10": ["stays", "stays", "stays"], "rev-vdW-DF2": ["stays", "stays", "stays"], "optB88-vdW": ["stays", "stays", "stays"]}, "Al₂O₃": {"r²SCAN+rVV10": ["thins or decomposes", "thins or decomposes", "thins or decomposes"], "rev-vdW-DF2": ["thins or decomposes", "thins or decomposes", "thins or decomposes"], "optB88-vdW": ["thins or decomposes", "thins or decomposes", "thins or decomposes"], "HSE06-D3(BJ)": ["thins or decomposes", "thins or decomposes", "thins or decomposes"], "ωB97M-V": ["thins or decomposes", "thins or decomposes", "thins or decomposes"]}}, "at_400_C": {"the inhibitor": "By r²SCAN+rVV10, on TiN(100) the inhibitor stays, and on Al₂O₃ it thins or decomposes. On TiN(100) the layer's form lasts only if the H that it loses is carried off. On TiN(100) the layer may decompose far sooner than calculated, by a scission that wasn't searched. On TiN(100) no rate is given for the layer's loss by H₂. On Al₂O₃ heat removes a better-held molecule of the layer in about 10^-7 s (C₄H₇O₂* + H* → nPrCOOH, +1.6 eV). What that leaves can differ from the calculated gap."}}, "run_times": {"about": "Measured hours of all the calculations that this pair draws on, most of which other records share. A card is a GPU.", "programs": ["dft", "dft", "PET-MAD-S 1.6.0", "simple-dftd3 1.7"], "r²SCAN+rVV10": {"core_hours": 2764.0}, "rev-vdW-DF2": {"core_hours": 265.12}, "optB88-vdW": {"core_hours": 257.19}, "HSE06-D3(BJ)": {"core_hours": 54.8, "card_hours": 0.01}, "ωB97M-V": {"core_hours": 151.55, "card_hours": 0.01}, "searches, and other runs": {"core_hours": 1181.16, "card_hours": 0.28}}}